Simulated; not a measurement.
{"formula": "Na4TlF5", "space_group": "C2/m", "property": "Bader charges", "method": {"name": "r²SCAN, with Bader's analysis of the density", "program": "our DFT code", "known_error": "In our tests on over 100 crystals, our DFT code's and VASP's mean charges of an element differed by 0.01 e in the median, and by about 0.3 e at most, in perchlorates, where our DFT code's match a calculation with all the electrons."}, "notes": ["A Bader charge is not an oxidation state: in a salt it's usually smaller, and in an alloy it also counts how the atoms share the space.", "Our own script averages the atoms' charges, and gives any maximum of the density on a bond between two like atoms of a non-metal or metalloid to those atoms.", "The values leave out spin–orbit coupling.", "The remaining notes are on the crystal's structure and ground state.", "Without spin–orbit coupling, the gap in r²SCAN of a halide of Tl or Pb is typically about 10% too narrow.", "With spin–orbit coupling a gap in r²SCAN is usually too narrow, so it needn't be nearer the real one than the gap without."], "structure": {"cell": {"a": 11.141, "b": 3.347, "c": 8.666, "beta": 118.48}, "sites": [["Na", "4i", 0.1927, 0, 0.7692], ["Na", "4i", 0.402, 0, 0.5937], ["Tl", "2a", 0, 0, 0], ["F", "2c", 0, 0, 0.5], ["F", "4i", 0.2092, 0, 0.3261], ["F", "4i", 0.3919, 0, 0.1428]], "relaxed_in": "r²SCAN", "starting_structure": "a calculated one from the Alexandria database"}, "values": {"mean_charges_e": {"Na": 0.89, "Tl": 0.8, "F": -0.88}, "mean_basin_volumes_Å3": {"Na": 8.2, "Tl": 26.0, "F": 16.6}}, "ground_state": {"method": "r²SCAN", "program": "our DFT code", "energy_above_hull_meV_per_atom": 61, "magnetic_order": "none"}, "run_times": {"this_property": ["Our DFT code, r²SCAN single point with Bader charges (10 atoms, 288 k-points): 16 s on 4 vCPUs (Intel Xeon)."]}}